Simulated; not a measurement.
{"formula": "C24H34N4O6", "space_group": "P-1", "property": "Bader charges", "method": {"name": "r²SCAN+rVV10, with Bader's analysis of the density", "program": "our DFT code", "known_error": "In our tests on over 100 crystals, our DFT code's and VASP's mean charges of an element differed by 0.01 e in the median, and by about 0.3 e at most, in perchlorates, where our DFT code's match a calculation with all the electrons."}, "notes": ["Sites are numbered by element in the order of the structure's list, and are given only where an element's atoms differ by 0.05 e or more.", "A Bader charge is not an oxidation state: in a salt it's usually smaller, and in an alloy it also counts how the atoms share the space.", "Our own script averages the atoms' charges, and gives any maximum of the density on a bond between two like atoms of a non-metal or metalloid to those atoms.", "The remaining notes are on the crystal's structure and ground state.", "In a crystal of molecules, the gap in r²SCAN+rVV10 was typically 35 to 45% narrower than by G₀W₀ in our tests."], "structure": {"cell": {"a": 5.282, "b": 6.437, "c": 16.722, "alpha": 93.11, "beta": 91.68, "gamma": 102.15}, "sites": [["C", "2i", 0.0033, 0.4105, 0.1059], ["C", "2i", 0.0151, 0.7872, 0.3651], ["C", "2i", 0.0937, 0.8972, 0.2976], ["C", "2i", 0.1286, 0.622, 0.3865], ["C", "2i", 0.1409, 0.2271, 0.1126], ["C", "2i", 0.1754, 0.5607, 0.828], ["C", "2i", 0.2852, 0.8338, 0.2538], ["C", "2i", 0.2922, 0.2001, 0.0378], ["C", "2i", 0.3219, 0.5696, 0.3389], ["C", "2i", 0.3733, 0.8607, 0.5849], ["C", "2i", 0.4306, 0.0152, 0.0385], ["C", "2i", 0.4397, 0.2857, 0.4179], ["H", "2i", -0.0006, 0.0798, 0.1212], ["H", "2i", 0.0092, 0.027, 0.2787], ["H", "2i", 0.1124, 0.6067, 0.9505], ["H", "2i", 0.0712, 0.5335, 0.4382], ["H", "2i", 0.1333, 0.1719, 0.5976], ["H", "2i", 0.1444, 0.5613, 0.1035], ["H", "2i", 0.1605, 0.1785, 0.9847], ["H", "2i", 0.2197, 0.8068, 0.5386], ["H", "2i", 0.271, 0.2562, 0.1662], ["H", "2i", 0.2845, 0.8663, 0.6426], ["H", "2i", 0.2893, 0.8681, 0.0481], ["H", "2i", 0.3559, 0.9128, 0.2006], ["H", "2i", 0.4095, 0.3823, 0.7907], ["H", "2i", 0.434, 0.3483, 0.0305], ["H", "2i", 0.4174, 0.6122, 0.689], ["H", "2i", 0.4296, 0.9617, 0.9103], ["H", "2i", 0.474, 1.0196, 0.5711], ["O", "2i", 0.2086, 0.6736, 0.7709], ["O", "2i", 0.2944, 0.4034, 0.8388], ["O", "2i", 0.2922, 0.2923, 0.4726], ["N", "2i", 0.3965, 0.6741, 0.2733], ["N", "2i", 0.4531, 0.4102, 0.3534]], "relaxed_in": "r²SCAN+rVV10", "starting_structure": "a measured one from the Crystallography Open Database"}, "values": {"mean_charges_e": {"C": 0.39, "H": 0.1, "O": -1.25, "N": -1.35}, "charges_of_unlike_sites_e": {"C1": 0.0, "C2": -0.03, "C3": -0.02, "C4": 0.01, "C5": 0.03, "C6": 1.67, "C7": 0.52, "C8": 0.03, "C9": 1.0, "C10": -0.06, "C11": 0.03, "C12": 1.52, "H1": 0.01, "H2": 0.09, "H3": 0.03, "H4": 0.12, "H5": 0.11, "H6": 0.04, "H7": 0.0, "H8": 0.07, "H9": 0.01, "H10": 0.04, "H11": -0.02, "H12": 0.07, "H13": 0.63, "H14": -0.01, "H15": 0.5, "H16": -0.01, "H17": 0.06}, "mean_basin_volumes_Å3": {"C": 8.4, "H": 5.6, "O": 17.4, "N": 13.8}}, "ground_state": {"method": "r²SCAN+rVV10", "program": "our DFT code", "energy_above_hull_meV_per_atom": 119, "magnetic_order": "none"}, "notes_on_the_results": {"notes": ["The remaining notes are on the crystal's structure and ground state.", "Its volume ends 6% smaller than in the measured structure from which it began. The calculation leaves out thermal and zero-point expansion."]}, "run_times": {"this_property": ["Our DFT code, r²SCAN+rVV10 single point with Bader charges (68 atoms, 80 k-points): 31 s on 16 vCPUs (AMD EPYC)."]}}